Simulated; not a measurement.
{"formula": "Ag2CdSiS4", "space_group": "Pmn2_1", "property": "point defect", "of": {"defect": "Ag on Cd's site"}, "method": {"name": "HSE06 supercell at one k-point, with the atoms held where r²SCAN left them after a search in PBEsol, and corrected for its size", "program": "VASP 6.6.1, with our DFT code for the band gap and the permittivities, and pydefect 0.10.1 for the correction", "known_error": "This sort of defect wasn't checked systematically, but donors' levels deeper than 0.1 eV were 0.3 eV from measured ones on average, and anion vacancies' 0.5 eV; it binds localised holes less deeply than our study in r²SCAN, by up to 2 eV in the widest gaps."}, "notes": ["Charges from +3 to −3 were calculated, in a supercell of 48 atoms whose images lie 9.7 Å apart. There, at one mean-value k-point, away from Γ, VASP relaxed 21 defect structures with PBEsol, and then, with r²SCAN, the best at each charge that the defect held. A relaxation stops, often at its first step in the second functional, once it is predicted to gain under 4 meV more in the first or 8 meV in the second, and that gain is counted. One that runs out of steps may have up to 50 meV left. The size correction (after Kumagai and Oba) uses a static permittivity of 8.1 to 9.3 by axis.", "Where Ag has a partly filled d or f shell, its levels are less sure, since its structures and spins are r²SCAN's, and a hybrid too can misplace such a shell.", "Only the nearest neighbours are listed, so longer bonds may be left out.", "The remaining notes are on the crystal's structure and ground state.", "r²SCAN puts Cu's and Ag's filled d levels too high, so such a compound's gap is typically 0.6 to 1.1 eV too narrow, and can close."], "structure": {"cell": {"a": 7.649, "b": 7.043, "c": 6.607}, "sites": [["Ag", "4b", 0.2397, 0.1732, 0], ["Cd", "2a", 0, 0.3631, 0.4813], ["Si", "2a", 0, 0.6766, 0.9833], ["S", "2a", 0, 0.3945, 0.8677], ["S", "2a", 0, 0.6814, 0.3056], ["S", "4b", 0.2263, 0.828, 0.8799]], "relaxed_in": "r²SCAN", "starting_structure": "a calculated one from the Materials Cloud three-dimensional crystals database, as copied in the data set Massive Atomic Diversity"}, "values": {"host_band_gap_eV": 2.2, "stable_charges": [0, -1], "further_charges_may_be_stable": true, "transition_levels": [{"charges": "0/-1", "above_valence_band_eV": 0.18, "below_conduction_band_eV": 2.03}]}, "ground_state": {"method": "r²SCAN", "program": "our DFT code", "energy_above_hull_meV_per_atom": 0, "magnetic_order": "none"}, "notes_on_the_results": {"notes": ["VASP then ran HSE06 on three of the defect's structures and on the perfect cell, with the atoms held. Those are the states that were stable in r²SCAN or might become so, and the hybrid hasn't tested any other charge. The valence-band top is the perfect cell's highest level, moved by r²SCAN's step from its k-point to the true top, and the gap of 2.2 eV is HSE06's by our DFT code.", "As the Fermi level rises through the gap, the defect's charge goes from 0 to −1. (0/−1) lies 0.18 eV above the valence-band top and 2.03 eV below the conduction-band bottom. No positive state was found to be stable in the gap (but no starting structure put a second hole into the first one's distortion).", "Counting from the valence-band top, the study from r²SCAN's energies, in the same gap, has (0/−1) at 0.14 eV. That study's energy at a charge of 0 isn't plain r²SCAN's, whose self-interaction tends to spread a carrier. The trapped hole's energy is taken from its orbital, as calculated in the same structure without that carrier. Not all of that study's levels are settled.", "At a charge of −1, it has 4 S at 2.52 to 2.57 Å, where Cd had 4 S at 2.53 to 2.58 Å. At a charge of 0, with one unpaired electron and 39% of the atoms' spin on four S and one Ag, it has 4 S at 2.52 to 2.57 Å, where Cd had 4 S at 2.53 to 2.58 Å."]}, "run_times": {"this_property": ["Our DFT code, r²SCAN single point (16 atoms, 36 k-points): 16 s on 4 vCPUs (AMD EPYC).", "Our DFT code, HSE06 single point (16 atoms, 36 k-points): 73 s on 16 vCPUs (AMD EPYC).", "Our DFT code, r²SCAN single point with band energies (16 atoms, 54 k-points, bands at 4 k-points): 20 s on 4 vCPUs (AMD EPYC).", "Our DFT code, r²SCAN DFPT Γ-point phonons, permittivity and Born charges with their ground state (16 atoms, 48 k-points, further k-points of its own for the field's response): 98 s on 16 vCPUs (AMD EPYC).", "pydefect, finite-size charge corrections, 26 runs: 2 to 3 s each on 4 vCPUs, summing to 53 s.", "Its runs, timed or not, include those on the perfect crystal, and the semilocal search for the defect's structures."]}}